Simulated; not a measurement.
{"property": "how strain changes a hop's barrier", "host": "rutile GeO2", "formula": "GeO2", "defect": "an interstitial P", "symbol": "P_i", "method": "Plane-wave PAW DFT, in a supercell of 144 sites with one k-point away from Γ, Gaussian smearing of 0.01 eV and no symmetry, at 0 K and without vibrations, dispersion or spin–orbit coupling. The starts are the lowest form and the highest saddle of the lowest path for long-range travel that a search with elastic bands had found in r²SCAN, without strain and with an older build. r²SCAN relaxed the atoms to 0.005 eV/Å without strain, and to 0.01 at each strain of the series. The saddle, to twice those forces, came from a minimum-mode search that tested its curvature and order once but not its ends, and was mostly followed by relaxations across that mode and our own Newton steps along it. HSE06 and PBEsol each moved the atoms again, without strain. Each method has its own lattice and elastic constants, and its cutoff's middle is 570 eV in r²SCAN, 510 eV in HSE06 and 510 eV in PBEsol. Each relaxed cell was searched for lower electronic states. A strained one starts from the unstrained structure and magnetic order, so another form may come lower under strain. Dipoles come from the stress less the perfect supercell's, averaged over the defect's own symmetry. Charged formation energies have Kumagai and Oba's correction, with r²SCAN's static permittivity and its slope in the strain. Their dipoles take the band edge's own slope, in place of the program's estimated offset. A barrier is a plain difference of energies.", "known_error": "This kind missed its check against measurements. The main methods missed five measured migration volumes, all small, by 93% of their mean size on average. Only one was in a host with a gap, germanium, where r²SCAN has the right sign but over twice the size. No saddle's anisotropy was checked. A migration volume can depend on the supercell's size, mostly in oxides and Ge. In r²SCAN a larger supercell changed 13 of 77 migration volumes by over 10% and 0.5 Å³, with a median of 19% among those. Ten of them were among the 32 in oxides, and two among the five in Ge.", "definitions": "Strain and stress are positive in tension. The conventional cell's a lies along x and its b in the plane of x and y, and tensors are listed as xx, yy, zz, yz, xz and xy. The elastic dipole is minus the formation energy's slope in the strain, with the atoms' chemical potentials fixed. The relaxation volume is that energy's slope in the pressure, where 1 Å³ is 6.24 meV/GPa. It's the crystal's change of volume at a fixed number of sites. An atom's listed neighbours are only its nearest, and may leave out bonds that are over about a tenth longer. A charged defect's values depend on where its electrons go, and have the Fermi level tied to the valence band's top unless they name the conduction band. Where a strain splits either edge, dipoles and slopes take its mean. The barrier is the saddle's energy over the lowest form's, which needn't lie beside it, and leaves out the defect's formation. The migration dipole is the saddle's less the mean over the lowest form's orientations, and a positive migration volume means that pressure raises the barrier. Under biaxial strain the crystal is a film on the named plane with a free face, and under uniaxial stress a bar along the named direction with free sides, both by linear elasticity. Slopes are for the printed orientation under each equivalent plane or direction. The series takes at each sign the one that lowers the energy most, as if the defect could turn, and does so for the form and the saddle separately, so it gives the easiest copy of this hop, which needn't be enough for long-range travel. The barrier's slopes hold only while a strain splits the lowest form's orientations by less than kT.", "notes": ["This charge needn't be the stable one at a given Fermi level."], "host_crystal": {"space_group": "P4_2/mnm", "a_b_c_Å": {"r²SCAN": [4.412, 4.412, 2.87], "HSE06": [4.408, 4.408, 2.861], "PBEsol": [4.428, 4.428, 2.884]}, "volume_per_atom_Å3": {"r²SCAN": 9.31, "HSE06": 9.27, "PBEsol": 9.42}, "bulk_modulus_GPa": {"r²SCAN": 241, "HSE06": 244, "PBEsol": 220}, "elastic_constants_in_r²SCAN_GPa": {"C11": 324, "C12": 181, "C13": 177, "C33": 581, "C44": 157, "C66": 259}, "band_gap_eV": {"r²SCAN": 2.5, "HSE06": 3.85, "PBEsol": 1.58}, "gap_under_pressure_meV_per_GPa": {"r²SCAN": 51.4, "HSE06": 52.8, "PBEsol": 51.4}}, "lowest_form": {"charge": 3, "net_spin_μB": 0, "structure_in_r²SCAN": {"point_group_within_0.1_Å": "m", "in_words": "One P has 3 O at 1.55 to 1.56 Å and 1 Ge at 2.14 Å, and lies 0.82 Å from a site of Ge, which in the perfect crystal has 6 neighbours at a mean 1.89 Å. One Ge lies between the sites, with 4 O at 1.76 to 1.86 Å and 1 P at 2.14 Å.", "nearest_atoms_Å": ["Ge -0.19 -1.05 0.00", "P 0.19 1.05 0.00", "O -1.20 1.75 0.00", "O 0.91 1.25 -1.38", "O 0.91 1.25 1.38", "O 1.55 -1.25 0.00", "O -0.88 -0.76 -1.65", "O -0.88 -0.76 1.65", "O -1.15 -2.65 0.00"]}, "Bader_charges_and_volumes_in_r²SCAN": "P +2.67 e and 5.5 Å³; Ge +2.33 e and 6.7 Å³; the perfect host's Ge +2.61 e and 5.9 Å³; the perfect host's O -1.31 e and 11.0 Å³", "elastic_dipole_eV": {"r²SCAN": [31.5, 33.9, 31.0, 0.0, 0.0, 2.5], "HSE06": [31.6, 34.3, 31.3, 0.0, 0.0, 2.5], "PBEsol": [29.0, 31.1, 29.1, 0.0, 0.0, 2.0]}, "relaxation_volume_Å3": {"r²SCAN": 21.6, "HSE06": 21.5, "PBEsol": 21.8}, "relaxation_volume_with_the_Fermi_level_at_the_conduction_band_Å3": {"r²SCAN": 46.3, "HSE06": 46.9, "PBEsol": 46.5}}, "saddle": {"charge": 3, "net_spin_μB": 0, "structure_in_r²SCAN": {"point_group_within_0.1_Å": "1", "in_words": "One P lies between the sites, with 4 O at 1.63 to 1.78 Å and 1 Ge at 2.22 Å. One O has 1 P at 1.63 Å and 2 Ge at 1.86 to 1.96 Å, and lies 0.53 Å from a site of O, which in the perfect crystal has 3 neighbours at a mean 1.89 Å. The host's other largest moves are O by 0.43 Å, O by 0.41 Å, Ge by 0.41 Å and Ge by 0.33 Å.", "nearest_atoms_Å": ["O -0.57 0.30 0.50", "P 0.57 -0.30 -0.50", "O 2.03 -0.14 -1.34", "O -0.61 -1.33 -1.27", "O 1.20 -1.89 0.01", "Ge -2.04 -0.80 0.21", "Ge 0.47 1.55 1.59", "O 1.71 0.10 1.11", "Ge 0.40 1.68 -1.47", "Ge 3.08 -0.82 0.07"]}, "Bader_charges_and_volumes_in_r²SCAN": "P +2.79 e and 5.0 Å³; O -1.45 e and 9.8 Å³", "elastic_dipole_eV": {"r²SCAN": [34.5, 27.4, 34.3, -1.1, -5.6, -8.6], "HSE06": [34.5, 27.2, 34.5, -1.2, -5.6, -8.5], "PBEsol": [32.3, 26.0, 31.9, -0.7, -5.3, -7.3]}, "relaxation_volume_Å3": {"r²SCAN": 20.9, "HSE06": 20.6, "PBEsol": 21.5}, "relaxation_volume_with_the_Fermi_level_at_the_conduction_band_Å3": {"r²SCAN": 45.6, "HSE06": 46.0, "PBEsol": 46.2}}, "hop": {"largest_moves_between_its_ends": "Ge by (0.9, -0.2, -0.2) Å and P by (0.6, 0.1, 0.6) Å", "barrier_eV": {"r²SCAN": 2.95, "HSE06": 2.92, "PBEsol": 2.49}, "migration_dipole_eV": {"r²SCAN": [1.8, -5.3, 3.3, -1.1, -5.6, -8.6], "HSE06": [1.6, -5.7, 3.2, -1.2, -5.6, -8.5], "PBEsol": [2.2, -4.0, 2.8, -0.7, -5.3, -7.3]}, "migration_volume_Å3": {"r²SCAN": -0.6, "HSE06": -0.9, "PBEsol": -0.3}, "slopes_of_the_barrier": {"meV_per_%_of_biaxial_strain": {"(0 0 1)": {"r²SCAN": 55, "HSE06": 61, "PBEsol": 35}}, "meV_per_%_of_strain_under_uniaxial_stress": {"[1 0 0]": {"r²SCAN": -37, "HSE06": -36, "PBEsol": -38}, "[0 1 0]": {"r²SCAN": 67, "HSE06": 70, "PBEsol": 56}}}, "classical_rates_with_an_assumed_prefactor_of_1e13_per_s": {"at_400_°C": {"log10_of_hops_per_s": {"r²SCAN": -9.1, "HSE06": -8.9, "PBEsol": -5.7}, "factor_at_1_GPa_of_pressure": {"r²SCAN": 1.1, "HSE06": 1.1, "PBEsol": 1.0}, "range_of_the_methods_in_decades": 3.5}}}, "agreement_of_the_methods": "Each of the defect's volumes and slopes has 3 methods. Of the 8 that aren't close to zero, they agree on every sign, and their range is a median 4% of the largest size.", "series_in_r²SCAN": {"hydrostatic_pressure": {"volume_change_%": [-1.5, 0.0, 1.5], "pressure_GPa": [3.79, 0.0, -3.44], "lowest_form": {"mean_distance_from_P_to_its_3_nearest_O_Å": [1.558, 1.56, 1.562]}, "saddle": {"mean_distance_from_P_to_its_4_nearest_O_Å": [1.71, 1.712, 1.714]}, "barrier_eV": [2.94, 2.955, 2.968]}, "biaxial_strain_on_(0 0 1)": {"strain_%": [-2.0, -1.0, 0.0, 1.0, 2.0], "stress_GPa": [-8.91, -4.21, 0.0, 3.72, 6.98], "volume_change_per_unit_strain": 1.39, "lowest_form": {"mean_distance_from_P_to_its_3_nearest_O_Å": [1.559, 1.559, 1.56, 1.562, 1.564]}, "saddle": {"mean_distance_from_P_to_its_4_nearest_O_Å": [1.703, 1.707, 1.712, 1.718, 1.724]}, "barrier_eV": [2.845, 2.899, 2.955, 3.008, 3.057]}, "uniaxial_stress_along_[1 0 0]_unless_another_is_named": {"strain_%": [-1.0, 0.0, 1.0], "stress_GPa": [-2.09, 0.0, 2.06], "volume_change_per_unit_strain": 0.37, "lowest_form": {"direction": ["[1 0 0]", null, "[0 1 0]"], "mean_distance_from_P_to_its_3_nearest_O_Å": [1.559, 1.56, 1.56]}, "saddle": {"direction": ["[0 1 0]", null, "[1 0 0]"], "mean_distance_from_P_to_its_4_nearest_O_Å": [1.713, 1.712, 1.715]}, "barrier_eV": [2.907, 2.955, 2.938]}}, "run_times": ["r²SCAN relaxation and search for lower states of the perfect supercell, in the DFT code (144 atoms): 155 s on 8 vCPUs (Intel Xeon).", "r²SCAN relaxation and search for lower states, in the DFT code (145 atoms): 277 s on 8 vCPUs (Intel Xeon).", "r²SCAN relaxations and searches for lower states under strain of the perfect supercell, in the DFT code, 4 runs (144 atoms): 183 to 333 s each on 8 vCPUs (AMD EPYC).", "r²SCAN relaxations and searches for lower states under strain, in the DFT code (145 atoms): 878 s on 8 vCPUs (AMD EPYC).", "r²SCAN saddle search and search for lower states, in the DFT code (145 atoms): 630 s on 8 vCPUs (AMD EPYC).", "r²SCAN saddle searches and searches for lower states under strain, in the DFT code (145 atoms): 1,139 s on 8 vCPUs (AMD EPYC).", "HSE06 relaxation and search for lower states of the perfect supercell, in the DFT code (144 atoms): 21 s on one H200.", "HSE06 relaxation and search for lower states, in the DFT code (145 atoms): 29 s on one H200.", "HSE06 saddle search and search for lower states, in the DFT code (145 atoms): 38 s on one H200.", "PBEsol relaxation and search for lower states of the perfect supercell, in the DFT code (144 atoms): 51 s on 8 vCPUs (AMD EPYC).", "PBEsol relaxation and search for lower states, in the DFT code (145 atoms): 89 s on 8 vCPUs (AMD EPYC).", "PBEsol saddle search and search for lower states, in the DFT code (145 atoms): 148 s on 8 vCPUs (Intel Xeon)."]}